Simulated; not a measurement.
{"formula": "BaLaMg2In2", "space_group": "P-3m1", "property": "orbital make-up of the electronic states", "method": {"name": "r²SCAN, with Löwdin's projections of the states", "program": "our DFT code", "known_error": "In our tests on 61 crystals, our DFT code and VASP agreed within 0.05 eV on a centre and 1 point on a share nine times in ten, but another choice of orbitals often changes a share by 10 to 60% of itself, and typically moves a centre by 0.1 eV, or by 0.3 for an early metal's d and 0.7 for a metal's p."}, "notes": ["Our DFT code projects the states on free atoms' orbitals, made orthogonal by Löwdin's method, and our own script averages over energy, so counts and shares are approximate.", "A shell's centre is the mean energy of the middle 80% of its filled states, over all its element's atoms, and its marks are the means around their 10% and 90% points. Its count includes its share of the bonds, so a formally empty shell has one too.", "Energies are from the Fermi level, and states are counted down to −12 eV, or −17 for Ba 5p, La 5d, In 5s and In 5p. A shell may have gaps between its marks, so its centre is a mean and needn't be a level. Weight in a distant band can pull a mark far out, and the centre too.", "Densities of states are of both spins, and are converged to about 5%, except beside narrow peaks and in dips. Those at the Fermi level are averaged over about 0.1 eV, so beside a steep edge they take in its tail.", "The rest of the states lies in shells that aren't named, such as most elements' outer s, or in no orbital, as between the atoms. Most metals' empty p shells aren't projected on, so their neighbours' counts and shares take in part of that weight.", "The empty d shell of Ba is projected on for the shares, and not for the counts.", "The d shells of Ba and La are wide enough to take in part of the neighbours' states, so their weight in the filled states and at the Fermi level can be too high.", "The f shell of La is empty in the free atom, so its count is mixed in from other states, and its weight in the filled states and at the Fermi level depends much on the projection.", "These states are calculated without spin–orbit coupling, which would split Ba 5p and In 5p."], "values": {"filled_shells": {"Ba 5p": {"electrons_per_atom": 6.0, "centre_eV": -14.24, "lower_mark_eV": -14.5, "upper_mark_eV": -14.1}, "La 5d": {"electrons_per_atom": 2.6, "centre_eV": -1.77, "lower_mark_eV": -5.0, "upper_mark_eV": -0.4}, "La 4f": {"electrons_per_atom": 0.1, "centre_eV": -0.87, "lower_mark_eV": -2.6, "upper_mark_eV": -0.2}, "In 5s": {"electrons_per_atom": 1.4, "centre_eV": -5.4, "lower_mark_eV": -6.3, "upper_mark_eV": -3.3}, "In 5p": {"electrons_per_atom": 3.1, "centre_eV": -1.32, "lower_mark_eV": -3.1, "upper_mark_eV": -0.4}}, "states_at_the_fermi_level_per_eV_per_atom": 0.4, "mean_states_per_eV_per_atom_in_ranges_from_the_fermi_level": {"−1.5 to 0 eV": 0.72, "−0.3 to 0 eV": 0.47, "0 to 0.3 eV": 0.44, "0 to 1.5 eV": 0.58}, "shares_at_the_fermi_level_percent": {"In 5p": 42, "Ba 5d": 23, "La 5d": 21, "La 4f": 3, "In 5s": 1, "the rest": 9}, "states_at_the_fermi_level_per_eV_per_atom_of_its_element": {"Ba 5d": 0.55, "La 5d": 0.51, "La 4f": 0.081, "In 5s": 0.015, "In 5p": 0.51}}, "structure": {"cell": {"a": 5.135, "c": 8.465}, "sites": [["Ba", "1a", 0, 0, 0], ["La", "1b", 0, 0, 0.5], ["Mg", "2d", "1/3", "2/3", 0.3102], ["In", "2d", "1/3", "2/3", 0.7036]], "relaxed_in": "r²SCAN", "starting_structure": "a calculated one from the Alexandria database"}, "ground_state": {"method": "r²SCAN", "program": "our DFT code", "energy_above_hull_meV_per_atom": 6, "magnetic_order": "none"}, "notes_on_the_results": {"notes": ["Within 1.5 eV of the Fermi level the density of states, per eV and atom and averaged over about 0.1 eV, is highest (1.22) at −1.00 eV. It stays above half of that from −1.23 to −0.83 eV. Within 1.5 eV of the Fermi level it is lowest (0.39) at +0.40 eV."]}, "run_times": {"this_property": ["Our DFT code, r²SCAN single point with density of states, 2 runs (6 atoms, 320 k-points, 1,800-point k-mesh for the density of states): 12 to 13 s each on 16 vCPUs (AMD EPYC).", "Of these, the runs added for the analysis of the shells (methods run: r²SCAN) used 3.2 vCPU-minutes.", "Of these, the runs added for the analysis of the Fermi level (methods run: r²SCAN) used 3.5 vCPU-minutes.", "A calculation may also rest on runs that weren't added for it."]}}